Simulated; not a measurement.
{"fragment": "Cp", "formula": "C5H5", "abbreviations": {"Cp": "cyclopentadienyl, C5H5"}, "face": "η₂-CuAl(001)", "about": "Part of a network of reactions for the thermal atomic layer deposition of CuAl on itself. The slab was cut from the crystal at rev-vdW-DF2's lattice (a = 12.064, b = 4.085, c = 6.914 Å), and is 11.3 Å thick, with its lowest 70% of atoms held and Al and Cu outermost. That cell is monoclinic, with β = 124.9°. In rev-vdW-DF2 it had the lowest surface energy of 43 endings of 6 low-index faces that aren't polar, each in its smallest cell, at chemical potentials midway between those of the film's equilibria with its two neighbouring solids. In rev-vdW-DF2's tests of this slab with Cl, CO and an adatom, a finer k-mesh than the energies' moved an energy of adsorption by up to 0.02 eV (1.6%), a wider cell (where the site was the same) by 0.01 eV (1.1%), and more held layers by 0.05 eV (3.6%), where the percentages are of those energies' mean size. The film is taken to be this form of the crystal, though it may grow in another, or be amorphous.", "method": "Plane-wave PAW DFT. rev-vdW-DF2 made the structures and vibrations, from starts that learned potentials proposed, and r²SCAN+rVV10, optB88-vdW and RPBE are single points on those structures. optB88-vdW is close kin to rev-vdW-DF2, so their agreement shows little, and RPBE has no dispersion, so it binds large fragments too weakly. A star marks what is adsorbed. Each fragment is alone in its cell on a clean face, where a film that grows is crowded and rough. Energies are electronic, with no zero-point energy unless they say so. The slab is Al60Cu55, with its lowest 80 atoms held, in a cell of 1.23 nm² by 27.5 Å, with a dipole correction. Its k-mesh is 2×2 shifted for structures and 3×3 shifted for energies, which are extrapolated from a Gaussian smearing of 0.2 eV. Each energy had a search for lower electronic states. rev-vdW-DF2's also tested for a magnet, and the other methods have spin only where it found one. Free molecules and solids were relaxed in rev-vdW-DF2 too, in cells and meshes of their own, and each method has one cutoff for them and the slab. Atoms count as bonded within 1.22 times the sum of their covalent radii plus 0.1 Å, and hollows of different stacking aren't told apart. Wavenumbers are with the slab held still, so by the reduced mass the stretch of a bond to one of its atoms is too low, by up to about half where that atom is much the lighter.", "search": "The learned potential PET-MAD relaxed 112 starts, which were made by docking it at random sites. It then tried 96 changes to the lowest. Another learned potential relaxed 144 more starts. DFT relaxed 5 of the proposed structures.", "known_errors": ["Against 9 binding energies of H, O and small molecules on Ru, Rh and Ir, derived from measurements, the mean absolute error was 0.33 eV (29% of the mean size) in rev-vdW-DF2, 0.49 (43%) in r²SCAN+rVV10, 0.33 (29%) in optB88-vdW and 0.29 (25%) in RPBE. In rev-vdW-DF2, all of them were too strong. RPBE's error is mostly that of NH₃ and two alkanes, which it binds too weakly or not at all. In rev-vdW-DF2, 7 differences between them of over 0.2 eV (0.61 on average) were 25% off, and 100% had the right sign. So rev-vdW-DF2 missed our pass mark (0.2 eV and 25%, with differences under 50% off and 85% right in sign). Trends between faces are barely tested. No measured case had a halogen, a precursor or a large ligand, or was on Mo or a compound.", "A random 75 early fragments were searched again, about three times as hard and from another seed. In rev-vdW-DF2 that found a state over 0.1 eV lower (3% of a mean formation energy) in 6 of them, by at most 0.8 eV. The larger ones among them had had about 50 to 65 starts on PET-MAD, where later ones have 112."], "formation_energy_eV": {"reaction": "5 CH4(g) → (Cp)* + 7.5 H2(g)", "rev-vdW-DF2": 4.78, "r²SCAN+rVV10": 5.51, "optB88-vdW": 4.68, "RPBE": 6.16, "range": "1.48 eV, 28% of their mean size (0.83 eV without RPBE)", "signs": "agree"}, "in_rev-vdW-DF2": {"bonded": "C to 1 Al", "bonds_to_the_slab_Å": {"C7–Al(s)": [2.15]}, "own_bonds_Å": {"C1–C3": 1.44, "C3–C5": 1.39, "C5–C7": 1.45, "C1–C9": 1.4, "C7–C9": 1.46}, "bader_charge_e": -0.71, "bader_charges_e": {"C1": -0.13, "C3": -0.07, "C5": -0.09, "C7": -0.46, "C9": -0.17}, "work_function_eV": {"clean": 4.09, "with_it": 3.9}, "largest_move_of_a_slab_atom_Å": 0.28, "wavenumbers_cm-1": "43 63 81 145 212 237 569 604 717 733 759 810 817 851 878 967 980 1041 1054 1099 1225 1294 1365 1395 1455 3014 3103 3106 3120 3133", "poses_and_their_eV_above_it_on_the_structures_mesh": [["C to 1 Al", 0.0], ["C to 1 Al (×2)", 0.06], ["C to 1 Al (×3)", 0.16]], "structure_Å": "C1 0.00 0.00 2.56; H2 -0.14 1.06 2.75; C3 1.25 -0.70 2.64; H4 2.22 -0.25 2.85; C5 1.00 -2.06 2.47; H6 1.73 -2.86 2.55; C7 -0.41 -2.25 2.20; H8 -0.94 -3.12 2.62; C9 -1.01 -0.93 2.31; H10 -2.09 -0.73 2.34; Al(s) -0.67 -3.03 0.21"}, "run_times": ["a search for a fragment's poses with the learned potential PET-MAD (125 atoms): 845 s on 16 vCPUs (AMD EPYC).", "relaxations with a learned potential, and not DFT (125 atoms): 30 s on one shared H100.", "rev-vdW-DF2 relaxation of a slab, 6 runs (115 to 125 atoms): 109 to 519 s each on 16 vCPUs (AMD EPYC, Intel Xeon).", "rev-vdW-DF2 single point on a slab, with a search for lower electronic states, 3 runs (115 to 125 atoms): 61 to 696 s each on 16 vCPUs (Intel Xeon).", "r²SCAN+rVV10 single point on a slab, with a search for lower electronic states, 2 runs (115 to 125 atoms): 171 to 357 s each on 16 vCPUs (AMD EPYC).", "optB88-vdW single point on a slab, with a search for lower electronic states, 2 runs (115 to 125 atoms): 61 to 266 s each on 16 vCPUs (AMD EPYC, Intel Xeon).", "RPBE single point on a slab, with a search for lower electronic states, 2 runs (115 to 125 atoms): 43 to 75 s each on 16 vCPUs (AMD EPYC, Intel Xeon).", "rev-vdW-DF2 force constants of an adsorbate by finite differences in the DFT code, 2 runs (125 atoms): 848 to 1,384 s each on 16 vCPUs (AMD EPYC, Intel Xeon)."]}